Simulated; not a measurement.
{"formula": "KIn(TeO3)2", "space_group": "Pnma", "property": "relaxed structure and ground state", "method": {"name": "r²SCAN+rVV10", "program": "dft", "spin_orbit_shift_from": {"band gap": "r²SCAN+rVV10+SOC", "formation energy": "r²SCAN+rVV10+SOC"}, "in_general": "The crystal is relaxed with density functional theory in a plane-wave PAW code, using r²SCAN+rVV10, with spin. That is r²SCAN, a meta-GGA functional, with the nonlocal rVV10 term for dispersion forces. DFT starts from a learned potential's guess (PET-MAD or PET-OMat) where that lies near the starting structure, and from the starting structure too where the guess goes far. A few collinear magnetic orders are tried wherever a moment survives, and the relaxation keeps the starting symmetry unless such an order lowers it. All this is at 0 K, for perfectly ordered crystals, without zero-point energy, spin–orbit coupling or a Hubbard U."}, "structure": {"cell": {"a": 13.198, "b": 5.853, "c": 8.091}, "sites": [["K", "4c", 0.135, 0.25, 0.0111], ["In", "4c", 0.4112, 0.25, 0.7839], ["Te", "4c", 0.1952, 0.25, 0.5114], ["Te", "4c", 0.421, 0.25, 0.2172], ["O", "4c", 0.3371, 0.25, 0.5439], ["O", "4c", 0.4915, 0.25, 0.0146], ["O", "8d", 0.0104, 0.5068, 0.8138], ["O", "8d", 0.1989, 0.0059, 0.3618]], "relaxed_in": "r²SCAN+rVV10", "starting_structure": "a measured one from the Crystallography Open Database", "before_relaxation": {"space_group": "Pnma", "cell": {"a": 13.304, "b": 5.834, "c": 8.251}, "sites": [["K", "4c", 0.1306, 0.25, 0.005], ["In", "4c", 0.4074, 0.25, 0.7878], ["Te", "4c", 0.1974, 0.25, 0.5109], ["Te", "4c", 0.4248, 0.25, 0.214], ["O", "4c", 0.3361, 0.25, 0.5518], ["O", "4c", 0.4877, 0.25, 0.0118], ["O", "8d", 0.006, 0.5072, 0.8063], ["O", "8d", 0.2014, 0.0056, 0.3662]]}}, "values": {"volume_Å3_per_atom": 15.63, "density_g_per_cm3": 5.37, "formation_energy_eV_per_atom": -1.545, "cohesive_energy_eV_per_atom": 4.11, "band_gap_eV": 3.16, "least_direct_gap_eV": 3.16, "formation_energy_with_spin_orbit_eV_per_atom": -1.534, "band_gap_with_spin_orbit_eV": 3.15, "magnetic_order": "none"}, "measured": ["Measured at 298 K: a = 13.304 Å, b = 5.834 Å and c = 8.251 Å (Bae et al., Inorganic Chemistry, 2014; COD 4341255). The relaxed volume is 2.4% smaller. In the measured cell, the relaxed fractional coordinates put every atom within 0.09 Å of its measured place."], "notes_on_the_results": {"notes": ["Relaxed KIn(TeO₃)₂: space group Pnma, 40 atoms in the primitive cell, 15.63 Å³ per atom, 5.37 g/cm³", "Neighbours: K has 10 O at 2.74 to 3.29 Å. In has 6 O at 2.14 to 2.18 Å [InO₆ octahedron, angles 87 to 94°]. Te1 and Te2 have 3 O at 1.86 to 1.89 Å [TeO₃ trigonal pyramid]. O1 and O3 have 1 Te at 1.86 to 1.89 Å, 1 In at 2.14 to 2.17 Å (Te–O–In 125 to 133°) and 2 K at 2.74 to 2.96 Å. O2 has 1 Te at 1.88 Å and 1 In at 2.15 Å (Te–O–In 121°). O4 has 1 Te at 1.87 Å, 1 In at 2.18 Å (Te–O–In 134°) and 2 K at 2.92 and 3.29 Å. The shortest K–Te distance is 3.58 Å and K–In 3.72 Å.", "Formation energy: −1.545 eV per atom, from bcc K (space group Im-3m), fcc In (space group Fm-3m), trigonal Te (space group P3_121) and O₂ molecules.", "Magnetism: no moments survive from a start with parallel spins.", "Band gap (r²SCAN+rVV10): 3.16 eV, direct, at Γ.", "Band gap in r²SCAN+rVV10, with spin–orbit coupling: 3.15 eV, against 3.16 eV without it. With it the gap is direct, or nearly so.", "In r²SCAN+rVV10 the coupling raises the formation energy by 0.011 eV per atom, to −1.534."]}, "run_times": {"this_calculation": ["The learned potential PET-MAD, first guess at the structure, which DFT may not use (40 atoms): 16 s on 4 vCPUs (AMD EPYC).", "r²SCAN+rVV10 single point, 2 runs (40 atoms): 11 s (18 k-points, spin-polarised) and 23 s (105 k-points) on 16 vCPUs.", "r²SCAN+rVV10 single point (40 atoms, 12 k-points): 16 s on 4 vCPUs (AMD EPYC).", "r²SCAN+rVV10 relaxation (40 atoms, 18 k-points, 8 steps): 16 s on 16 vCPUs (AMD EPYC).", "r²SCAN+rVV10 single point with band energies, 2 runs (40 atoms, 16 k-points): 11 s (bands at 4 k-points) and 24 s (bands at 58 k-points) on 16 vCPUs (AMD EPYC).", "r²SCAN+rVV10+SOC single point with band energies (40 atoms, 12 k-points, bands at 13 k-points): 32 s on 16 vCPUs (AMD EPYC).", "Together these used 33 vCPU-minutes."]}}